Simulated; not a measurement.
{"material": "amorphous Lu₀.₉Al₀.₁O₁.₅ on monolayer MoS₂", "family": "amorphous insulators on monolayer channels", "design": {"channel": "MoS2", "host": "Lu", "guest": "Al", "share": 0.1, "nitrogen": 0}, "what": "one cell of amorphous Lu₀.₉Al₀.₁O₁.₅", "formula": "Al4Lu36O60", "method": "Quenched from the melt with the learned potential PET-MAD, which also gave the vibrations, and relaxed with its cell in r²SCAN (our DFT code). The gap with vibrations is from one snapshot, so its difference from the gap at rest is noisy. A gap is at Γ. It passes over one filled level for every 20 anions, and up to as many empty ones that are spread over fewer than ten atoms. The optical permittivity is from r²SCAN in VASP.", "check_against_measurements": {"summary": "This method failed its check, against 20 barriers for holes by photoemission on MoS₂ and WS₂ of one or more layers. A change of insulator was 1.31 eV off (root mean square), where 0.5 was allowed and predicting no change gives 1.28. The values were 1.0 eV off, and the worst, one each of TiO₂ and ZnO, 2.5 eV. Three changes of channel on silica were 0.95 eV off, against 0.57. Six conduction edges by internal photoemission were from 0.4 eV too low to 1.4 eV too high. These figures are from before hydrogen was tethered to the anions in the melt. The channel's gap, which the barrier for electrons subtracts, is unchecked, as are the density, the permittivity and the bonds.", "properties": {}}, "caveats": ["By our own rule, a cell is partly crystallised if its cations' strongest Bragg peak is over half a perfect crystal's. Glassy ones have 0.15 to 0.4 of it, and some lie between.", "The hybrid's gaps of these glasses can miss those of real films by about 2 eV either way. Silica's is 9.9 eV against a measured 8.9 (Afanas'ev and Stesmans, 2000)."], "quench_ps": 14.4, "partly_crystallised": false, "density_g_cm3": 8.916, "optical_permittivity_zz": 3.606, "gap_ev": {"r2scan": 3.98, "hse06": 5.096, "dielectric_dependent_pbe0": 6.085, "dielectric_dependent_pbe0_with_vibrations": 5.856}, "cations": {"Al": {"anions_around": 4.0, "median_bond_angstrom": 1.791}, "Lu": {"anions_around": 6.25, "median_bond_angstrom": 2.226}}, "largest_force_left_ev_angstrom": 0.061, "structure_from_learned_potential": {"lattice_angstrom": [[11.102, 0.0, 0.0], [0.0, 11.102, 0.0], [0.0, 0.0, 11.102]], "sites_fractional": [["O", 0.8849, 0.9127, 0.4824], ["Lu", 0.708, 0.1827, 0.4146], ["Lu", 0.9863, 0.7695, 0.7937], ["O", 0.7249, 0.3672, 0.0963], ["Lu", 0.2786, 0.7325, 0.9725], ["O", 0.3229, 0.3047, 0.4861], ["Lu", 0.5634, 0.6629, 0.4021], ["Lu", 0.3803, 0.224, 0.3185], ["O", 0.889, 0.8008, 0.9632], ["Lu", 0.1622, 0.7663, 0.5261], ["Lu", 0.6656, 0.0552, 0.7105], ["O", 0.9912, 0.6836, 0.588], ["O", 0.9601, 0.4272, 0.5859], ["O", 0.3502, 0.8752, 0.8358], ["O", 0.5513, 0.0904, 0.5533], ["Lu", 0.8802, 0.2869, 0.1746], ["O", 0.7961, 0.3659, 0.3406], ["O", 0.9636, 0.5591, 0.0833], ["Lu", 0.3103, 0.5079, 0.4349], ["O", 0.7159, 0.608, 0.9849], ["O", 0.4729, 0.3819, 0.9928], ["Lu", 0.5141, 0.9466, 0.4298], ["O", 0.2327, 0.6825, 0.37], ["O", 0.3145, 0.2689, 0.1488], ["O", 0.1381, 0.9055, 0.4079], ["O", 0.4221, 0.4111, 0.7243], ["O", 0.9016, 0.4031, 0.8608], ["O", 0.2118, 0.4534, 0.281], ["O", 0.8575, 0.1341, 0.2883], ["Lu", 0.8292, 0.6847, 0.1454], ["Lu", 0.9742, 0.9862, 0.3309], ["Lu", 0.7146, 0.785, 0.8805], ["O", 0.3502, 0.04, 0.3599], ["O", 0.4612, 0.5078, 0.305], ["O", 0.4769, 0.7994, 0.2931], ["O", 0.6459, 0.0205, 0.3241], ["Lu", 0.1378, 0.2804, 0.6191], ["O", 0.9482, 0.6376, 0.3138], ["Lu", 0.5922, 0.5138, 0.649], ["Lu", 0.3501, 0.4612, 0.1426], ["O", 0.0766, 0.5939, 0.8012], ["O", 0.1566, 0.7733, 0.1383], ["O", 0.5811, 0.1009, 0.0539], ["Lu", 0.2662, 0.8697, 0.2627], ["Al", 0.7961, 0.5245, 0.8719], ["O", 0.3388, 0.8635, 0.559], ["Lu", 0.7959, 0.7756, 0.5783], ["Lu", 0.8609, 0.5214, 0.4267], ["Lu", 0.6509, 0.2508, 0.9622], ["O", 0.3815, 0.8749, 0.086], ["Lu", 0.0287, 0.8972, 0.0565], ["Lu", 0.0683, 0.4673, 0.9522], ["O", 0.6069, 0.8161, 0.5378], ["Lu", 0.2394, 0.0302, 0.5214], ["O", 0.4502, 0.6022, 0.5489], ["O", 0.7017, 0.6072, 0.2748], ["Lu", 0.9403, 0.197, 0.9071], ["Lu", 0.2019, 0.9939, 0.8168], ["O", 0.1951, 0.5156, 0.6074], ["O", 0.0642, 0.0577, 0.9448], ["O", 0.8841, 0.8835, 0.1929], ["O", 0.35, 0.6258, 0.8168], ["Lu", 0.1772, 0.1561, 0.0824], ["Lu", 0.4676, 0.992, 0.9492], ["O", 0.6404, 0.3368, 0.5807], ["O", 0.1045, 0.9164, 0.6647], ["Al", 0.286, 0.5009, 0.7442], ["O", 0.8262, 0.9018, 0.7271], ["Lu", 0.9506, 0.0357, 0.6162], ["Lu", 0.8156, 0.313, 0.6841], ["Lu", 0.366, 0.2738, 0.8731], ["Al", 0.5036, 0.7824, 0.1356], ["Lu", 0.5328, 0.5511, 0.9201], ["Lu", 0.726, 0.0105, 0.1541], ["O", 0.583, 0.9138, 0.8092], ["O", 0.2177, 0.5514, 0.0436], ["O", 0.1288, 0.8309, 0.9033], ["O", 0.2748, 0.1486, 0.6816], ["Lu", 0.4535, 0.7842, 0.6994], ["O", 0.7175, 0.5972, 0.5237], ["O", 0.9983, 0.2023, 0.7227], ["Lu", 0.1086, 0.6043, 0.2186], ["O", 0.3057, 0.1071, 0.9452], ["O", 0.0406, 0.2908, 0.0535], ["O", 0.6379, 0.8395, 0.0715], ["O", 0.8289, 0.6474, 0.7715], ["Al", 0.0388, 0.5473, 0.655], ["O", 0.7647, 0.1821, 0.8182], ["O", 0.4535, 0.6441, 0.0701], ["O", 0.6741, 0.4347, 0.8152], ["O", 0.1254, 0.0139, 0.1929], ["Lu", 0.6346, 0.4261, 0.2477], ["O", 0.2058, 0.3779, 0.8161], ["O", 0.5872, 0.6676, 0.7753], ["Lu", 0.4658, 0.2491, 0.6152], ["O", 0.5173, 0.1752, 0.8022], ["O", 0.079, 0.1355, 0.4996], ["O", 0.5583, 0.2665, 0.3237], ["O", 0.8212, 0.1508, 0.0496], ["O", 0.7968, 0.1459, 0.5827]]}, "structure_after_r2scan": {"lattice_angstrom": [[11.128, -0.106, 0.004], [-0.106, 11.012, 0.086], [0.004, 0.086, 11.198]], "sites_fractional": [["O", 0.8836, 0.9122, 0.4823], ["Lu", 0.7144, 0.1849, 0.4134], ["Lu", 0.988, 0.7711, 0.7939], ["O", 0.7215, 0.3681, 0.0981], ["Lu", 0.281, 0.7346, 0.9722], ["O", 0.3198, 0.3031, 0.4877], ["Lu", 0.5642, 0.6631, 0.4012], ["Lu", 0.3801, 0.226, 0.3214], ["O", 0.891, 0.8, 0.9631], ["Lu", 0.1608, 0.7623, 0.5248], ["Lu", 0.6632, 0.0559, 0.7108], ["O", 0.986, 0.6778, 0.5802], ["O", 0.9605, 0.4234, 0.5871], ["O", 0.3489, 0.8787, 0.8331], ["O", 0.5469, 0.088, 0.5562], ["Lu", 0.882, 0.2949, 0.1713], ["O", 0.7973, 0.3695, 0.3403], ["O", 0.9616, 0.5526, 0.0839], ["Lu", 0.3094, 0.5076, 0.4329], ["O", 0.716, 0.6066, 0.9836], ["O", 0.4706, 0.3813, 0.9925], ["Lu", 0.5153, 0.9479, 0.4291], ["O", 0.2319, 0.6826, 0.3688], ["O", 0.3157, 0.268, 0.1524], ["O", 0.1384, 0.9049, 0.4082], ["O", 0.4209, 0.4114, 0.7222], ["O", 0.9005, 0.4022, 0.8611], ["O", 0.2108, 0.4516, 0.28], ["O", 0.8634, 0.1387, 0.2879], ["Lu", 0.8279, 0.6846, 0.144], ["Lu", 0.9753, 0.9867, 0.3309], ["Lu", 0.7166, 0.787, 0.8812], ["O", 0.3516, 0.0397, 0.362], ["O", 0.4591, 0.5061, 0.3034], ["O", 0.4776, 0.8004, 0.2918], ["O", 0.6492, 0.023, 0.3243], ["Lu", 0.137, 0.2794, 0.6186], ["O", 0.9474, 0.6368, 0.3082], ["Lu", 0.5916, 0.5145, 0.6495], ["Lu", 0.3501, 0.4624, 0.1416], ["O", 0.0752, 0.5951, 0.7966], ["O", 0.1604, 0.7723, 0.1379], ["O", 0.5827, 0.0984, 0.0538], ["Lu", 0.2677, 0.8678, 0.264], ["Al", 0.7954, 0.5236, 0.8721], ["O", 0.3355, 0.8606, 0.5604], ["Lu", 0.7921, 0.7754, 0.5823], ["Lu", 0.8638, 0.5246, 0.4301], ["Lu", 0.6517, 0.252, 0.9623], ["O", 0.3861, 0.8742, 0.0836], ["Lu", 0.0314, 0.8951, 0.0576], ["Lu", 0.0689, 0.4692, 0.9502], ["O", 0.6044, 0.816, 0.5381], ["Lu", 0.24, 0.0295, 0.5224], ["O", 0.4506, 0.5971, 0.545], ["O", 0.6986, 0.6106, 0.2732], ["Lu", 0.9405, 0.1962, 0.9071], ["Lu", 0.2004, 0.9959, 0.8162], ["O", 0.1949, 0.5186, 0.6066], ["O", 0.0642, 0.0573, 0.9461], ["O", 0.8851, 0.8844, 0.1923], ["O", 0.3512, 0.6268, 0.8161], ["Lu", 0.1774, 0.1574, 0.0827], ["Lu", 0.4664, 0.9969, 0.9454], ["O", 0.6414, 0.3369, 0.5861], ["O", 0.1007, 0.9133, 0.6666], ["Al", 0.2874, 0.5023, 0.7415], ["O", 0.8246, 0.902, 0.7281], ["Lu", 0.9488, 0.035, 0.6166], ["Lu", 0.8132, 0.3136, 0.6856], ["Lu", 0.3656, 0.2762, 0.8712], ["Al", 0.5065, 0.7824, 0.1357], ["Lu", 0.5333, 0.5518, 0.9207], ["Lu", 0.7273, 0.0109, 0.1547], ["O", 0.5826, 0.9125, 0.8119], ["O", 0.2172, 0.5522, 0.0428], ["O", 0.1294, 0.8292, 0.9052], ["O", 0.2725, 0.1477, 0.6827], ["Lu", 0.4529, 0.7858, 0.7008], ["O", 0.7173, 0.5976, 0.5213], ["O", 0.998, 0.1986, 0.7232], ["Lu", 0.1077, 0.6012, 0.2164], ["O", 0.3042, 0.1082, 0.947], ["O", 0.0428, 0.2923, 0.0503], ["O", 0.6452, 0.8358, 0.0752], ["O", 0.829, 0.6478, 0.7723], ["Al", 0.0381, 0.5462, 0.6533], ["O", 0.7634, 0.1795, 0.8199], ["O", 0.4559, 0.6435, 0.0698], ["O", 0.6728, 0.4327, 0.8169], ["O", 0.1283, 0.0129, 0.194], ["Lu", 0.6349, 0.4269, 0.2485], ["O", 0.205, 0.3795, 0.816], ["O", 0.5888, 0.6682, 0.7726], ["Lu", 0.4649, 0.2479, 0.6144], ["O", 0.5145, 0.1733, 0.8032], ["O", 0.0796, 0.1344, 0.5007], ["O", 0.5585, 0.2683, 0.3341], ["O", 0.8206, 0.1562, 0.0508], ["O", 0.7955, 0.1461, 0.5833]]}, "run_times": ["r²SCAN and HSE06 on the channel in our DFT code, 2 runs (3 to 12 atoms): 8 to 30 s each on 16 vCPUs (AMD EPYC, Intel Xeon).", "melt, quench and vibrations of the glass with PET-MAD, 6 runs (100 atoms): 1,459 to 2,030 s each on 4 vCPUs (AMD EPYC, Intel Xeon).", "r²SCAN relaxation of the glass in our DFT code, 6 runs (100 atoms): 178 to 624 s each on 16 vCPUs (AMD EPYC, Intel Xeon).", "levels of the glass in our DFT code, once with HSE06 and twice with dielectric-dependent PBE0, 6 runs (100 atoms): 453 to 827 s each on 16 vCPUs (AMD EPYC, Intel Xeon).", "melt and quench of the film with PET-MAD, 16 runs (122 atoms): 729 to 2,105 s each on 4 vCPUs (AMD EPYC, Intel Xeon).", "relaxation of the sheet on the film with PET-MAD and D3, 16 runs (158 atoms): 280 to 616 s each on 4 vCPUs (AMD EPYC, Intel Xeon).", "r²SCAN+rVV10 relaxation of the stack in our DFT code, 16 runs (158 atoms): 95 to 241 s each on 16 vCPUs (AMD EPYC, Intel Xeon)."]}